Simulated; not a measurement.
{"formula": "NaPr(SeO4)2", "space_group": "P-1", "property": "infrared spectrum", "method": {"name": "r²SCAN, from the harmonic vibrations at Γ and the Born charges", "program": "our DFT code", "known_error": "In our tests of r²SCAN on 200 measured infrared and Raman lines of 41 crystals, half of the frequencies were within 1.6% and nine in ten within 7%, soft ones worst, but no intensity was compared with a measurement; none of those tests used our PAW files with 4f in the core."}, "notes": ["By symmetry, the optical modes are 36Ag, seen in Raman spectra alone; and 33Au, seen in infrared spectra alone.", "Only a few kinds of bond are examined in naming a mode's motion, so it may also stretch others.", "The lines are at their harmonic, transverse frequencies. Stability away from Γ wasn't calculated. Intensities are areas, averaged over directions and for a mole of the formula as it's written. A relative one has the largest as 100, and is null where symmetry forbids the line. Only the main shares of the kinetic energy are given.", "The remaining notes are on the crystal's structure and ground state.", "Pr is calculated as trivalent, with its 4f electrons held in the core, so their moment and levels are left out. Its PAW file is pslibrary's, regenerated with an added f projector that was set by agreement with VASP.", "Pr's filled 4f level can really lie above the anions' bands, and narrow the gap greatly.", "The gap in r²SCAN is usually too narrow, unless a real 4f level lies inside it."], "caution": "Some of these results are doubtful; see the notes after them.", "values": {"infrared_active_lines": 33, "strongest_line_cm-1": 855, "its_intensity_km_per_mol": 633, "total_intensity_km_per_mol": 5579, "highest_polar_longitudinal_frequency_cm-1": 955, "lines": [{"frequency_cm-1": 58, "symmetry": "Ag", "relative_intensity": null, "raman_active": true, "kinetic_energy": "Se 35%, O 32%, Pr 29%", "motion": "shifts SeO₄ groups"}, {"frequency_cm-1": 70, "symmetry": "Ag", "relative_intensity": null, "raman_active": true, "kinetic_energy": "O 44%, Na 35%, Se 20%"}, {"frequency_cm-1": 78, "symmetry": "Au", "relative_intensity": 3, "raman_active": false, "kinetic_energy": "Na 59%, O 16%"}, {"frequency_cm-1": 79, "symmetry": "Ag", "relative_intensity": null, "raman_active": true, "kinetic_energy": "Pr 42%, Se 31%, O 23%"}, {"frequency_cm-1": 83, "symmetry": "Ag", "relative_intensity": null, "raman_active": true, "kinetic_energy": "O 43%, Na 34%, Se 21%"}, {"frequency_cm-1": 88, "symmetry": "Ag", "relative_intensity": null, "raman_active": true, "kinetic_energy": "Pr 60%, O 19%"}, {"frequency_cm-1": 93, "symmetry": "Au", "relative_intensity": 0, "raman_active": false, "kinetic_energy": "O 79%", "motion": "turns SeO₄ groups"}, {"frequency_cm-1": 95, "symmetry": "Ag", "relative_intensity": null, "raman_active": true, "kinetic_energy": "O 37%, Pr 32%, Se 29%"}, {"frequency_cm-1": 101, "symmetry": "Au", "relative_intensity": 0, "raman_active": false, "kinetic_energy": "Na 37%, O 25%, Se 23%"}, {"frequency_cm-1": 104, "symmetry": "Ag", "relative_intensity": null, "raman_active": true, "kinetic_energy": "O 41%, Na 34%"}, {"frequency_cm-1": 106, "symmetry": "Au", "relative_intensity": 7, "raman_active": false, "kinetic_energy": "Se 37%, O 29%, Na 20%", "motion": "shifts SeO₄ groups"}, {"frequency_cm-1": 116, "symmetry": "Ag", "relative_intensity": null, "raman_active": true, "kinetic_energy": "O 65%, Se 18%"}, {"frequency_cm-1": 118, "symmetry": "Ag", "relative_intensity": null, "raman_active": true, "kinetic_energy": "O 49%, Se 39%", "motion": "shifts SeO₄ groups"}, {"frequency_cm-1": 122, "symmetry": "Au", "relative_intensity": 8, "raman_active": false, "kinetic_energy": "Se 38%, O 36%", "motion": "shifts SeO₄ groups"}, {"frequency_cm-1": 139, "symmetry": "Ag", "relative_intensity": null, "raman_active": true, "kinetic_energy": "O 40%, Na 40%, Se 17%"}, {"frequency_cm-1": 140, "symmetry": "Au", "relative_intensity": 9, "raman_active": false, "kinetic_energy": "O 79%", "motion": "turns SeO₄ groups"}, {"frequency_cm-1": 146, "symmetry": "Au", "relative_intensity": 25, "raman_active": false, "kinetic_energy": "O 43%, Pr 34%, Se 21%"}, {"frequency_cm-1": 149, "symmetry": "Ag", "relative_intensity": null, "raman_active": true, "kinetic_energy": "O 72%, Se 17%", "motion": "turns SeO₄ groups"}, {"frequency_cm-1": 149, "symmetry": "Au", "relative_intensity": 15, "raman_active": false, "kinetic_energy": "Na 51%, O 30%"}, {"frequency_cm-1": 155, "symmetry": "Ag", "relative_intensity": null, "raman_active": true, "kinetic_energy": "O 53%, Na 23%, Se 15%"}, {"frequency_cm-1": 161, "symmetry": "Au", "relative_intensity": 14, "raman_active": false, "kinetic_energy": "O 46%, Na 26%, Se 16%"}, {"frequency_cm-1": 167, "symmetry": "Au", "relative_intensity": 8, "raman_active": false, "kinetic_energy": "O 47%, Na 37%"}, {"frequency_cm-1": 168, "symmetry": "Ag", "relative_intensity": null, "raman_active": true, "kinetic_energy": "Na 64%, O 24%"}, {"frequency_cm-1": 175, "symmetry": "Au", "relative_intensity": 17, "raman_active": false, "kinetic_energy": "O 64%"}, {"frequency_cm-1": 179, "symmetry": "Ag", "relative_intensity": null, "raman_active": true, "kinetic_energy": "O 39%, Se 36%, Pr 23%", "motion": "shifts SeO₄ groups"}, {"frequency_cm-1": 187, "symmetry": "Ag", "relative_intensity": null, "raman_active": true, "kinetic_energy": "O 48%, Pr 23%, Na 16%"}, {"frequency_cm-1": 192, "symmetry": "Au", "relative_intensity": 24, "raman_active": false, "kinetic_energy": "O 72%, Pr 15%", "motion": "turns SeO₄ groups"}, {"frequency_cm-1": 198, "symmetry": "Au", "relative_intensity": 14, "raman_active": false, "kinetic_energy": "O 65%, Pr 18%"}, {"frequency_cm-1": 213, "symmetry": "Ag", "relative_intensity": null, "raman_active": true, "kinetic_energy": "O 59%, Pr 26%", "motion": "stretches Pr–O"}, {"frequency_cm-1": 217, "symmetry": "Au", "relative_intensity": 9, "raman_active": false, "kinetic_energy": "O 79%", "motion": "turns SeO₄ groups"}, {"frequency_cm-1": 217, "symmetry": "Ag", "relative_intensity": null, "raman_active": true, "kinetic_energy": "O 89%", "motion": "turns SeO₄ groups"}, {"frequency_cm-1": 231, "symmetry": "Au", "relative_intensity": 10, "raman_active": false, "kinetic_energy": "O 75%", "motion": "turns SeO₄ groups"}, {"frequency_cm-1": 235, "symmetry": "Ag", "relative_intensity": null, "raman_active": true, "kinetic_energy": "O 80%", "motion": "turns SeO₄ groups"}, {"frequency_cm-1": 287, "symmetry": "Au", "relative_intensity": 0, "raman_active": false, "kinetic_energy": "O 99%", "motion": "bends SeO₄ groups"}, {"frequency_cm-1": 290, "symmetry": "Ag", "relative_intensity": null, "raman_active": true, "kinetic_energy": "O 98%", "motion": "bends SeO₄ groups"}, {"frequency_cm-1": 316, "symmetry": "Au", "relative_intensity": 2, "raman_active": false, "kinetic_energy": "O 93%", "motion": "bends SeO₄ groups"}, {"frequency_cm-1": 344, "symmetry": "Ag", "relative_intensity": null, "raman_active": true, "kinetic_energy": "O 96%", "motion": "bends SeO₄ groups"}, {"frequency_cm-1": 355, "symmetry": "Au", "relative_intensity": 22, "raman_active": false, "kinetic_energy": "O 87%", "motion": "bends SeO₄ groups"}, {"frequency_cm-1": 363, "symmetry": "Ag", "relative_intensity": null, "raman_active": true, "kinetic_energy": "O 98%", "motion": "bends SeO₄ groups"}, {"frequency_cm-1": 372, "symmetry": "Au", "relative_intensity": 20, "raman_active": false, "kinetic_energy": "O 85%", "motion": "bends SeO₄ groups"}, {"frequency_cm-1": 373, "symmetry": "Ag", "relative_intensity": null, "raman_active": true, "kinetic_energy": "O 77%, Se 22%", "motion": "bends SeO₄ groups"}, {"frequency_cm-1": 388, "symmetry": "Au", "relative_intensity": 42, "raman_active": false, "kinetic_energy": "O 76%, Se 23%", "motion": "bends SeO₄ groups"}, {"frequency_cm-1": 396, "symmetry": "Au", "relative_intensity": 8, "raman_active": false, "kinetic_energy": "O 81%, Se 18%", "motion": "bends SeO₄ groups"}, {"frequency_cm-1": 398, "symmetry": "Ag", "relative_intensity": null, "raman_active": true, "kinetic_energy": "O 79%, Se 21%", "motion": "bends SeO₄ groups"}, {"frequency_cm-1": 415, "symmetry": "Au", "relative_intensity": 2, "raman_active": false, "kinetic_energy": "O 86%", "motion": "bends SeO₄ groups"}, {"frequency_cm-1": 416, "symmetry": "Ag", "relative_intensity": null, "raman_active": true, "kinetic_energy": "O 86%", "motion": "bends SeO₄ groups"}, {"frequency_cm-1": 427, "symmetry": "Ag", "relative_intensity": null, "raman_active": true, "kinetic_energy": "O 85%", "motion": "bends SeO₄ groups"}, {"frequency_cm-1": 438, "symmetry": "Ag", "relative_intensity": null, "raman_active": true, "kinetic_energy": "O 91%", "motion": "bends SeO₄ groups"}, {"frequency_cm-1": 448, "symmetry": "Au", "relative_intensity": 42, "raman_active": false, "kinetic_energy": "O 84%, Se 15%", "motion": "bends SeO₄ groups"}, {"frequency_cm-1": 450, "symmetry": "Au", "relative_intensity": 48, "raman_active": false, "kinetic_energy": "O 85%, Se 15%", "motion": "bends SeO₄ groups"}, {"frequency_cm-1": 464, "symmetry": "Ag", "relative_intensity": null, "raman_active": true, "kinetic_energy": "O 80%, Se 19%", "motion": "bends SeO₄ groups"}, {"frequency_cm-1": 468, "symmetry": "Ag", "relative_intensity": null, "raman_active": true, "kinetic_energy": "O 78%, Se 21%", "motion": "bends SeO₄ groups"}, {"frequency_cm-1": 476, "symmetry": "Au", "relative_intensity": 2, "raman_active": false, "kinetic_energy": "O 78%, Se 21%", "motion": "bends SeO₄ groups"}, {"frequency_cm-1": 821, "symmetry": "Au", "relative_intensity": 79, "raman_active": false, "kinetic_energy": "O 86%", "motion": "stretches Se–O"}, {"frequency_cm-1": 835, "symmetry": "Ag", "relative_intensity": null, "raman_active": true, "kinetic_energy": "O 92%", "motion": "stretches Se–O"}, {"frequency_cm-1": 847, "symmetry": "Au", "relative_intensity": 94, "raman_active": false, "kinetic_energy": "O 85%", "motion": "stretches Se–O"}, {"frequency_cm-1": 853, "symmetry": "Ag", "relative_intensity": null, "raman_active": true, "kinetic_energy": "O 87%", "motion": "stretches Se–O"}, {"frequency_cm-1": 855, "symmetry": "Au", "relative_intensity": 100, "raman_active": false, "kinetic_energy": "O 88%", "motion": "stretches Se–O"}, {"frequency_cm-1": 856, "symmetry": "Ag", "relative_intensity": null, "raman_active": true, "kinetic_energy": "O 83%, Se 17%", "motion": "stretches Se–O antisymmetrically"}, {"frequency_cm-1": 860, "symmetry": "Ag", "relative_intensity": null, "raman_active": true, "kinetic_energy": "O 85%", "motion": "stretches Se–O"}, {"frequency_cm-1": 860, "symmetry": "Au", "relative_intensity": 85, "raman_active": false, "kinetic_energy": "O 85%, Se 15%", "motion": "stretches Se–O"}, {"frequency_cm-1": 867, "symmetry": "Ag", "relative_intensity": null, "raman_active": true, "kinetic_energy": "O 80%, Se 20%", "motion": "stretches Se–O antisymmetrically"}, {"frequency_cm-1": 867, "symmetry": "Au", "relative_intensity": 7, "raman_active": false, "kinetic_energy": "O 86%", "motion": "stretches Se–O"}, {"frequency_cm-1": 879, "symmetry": "Ag", "relative_intensity": null, "raman_active": true, "kinetic_energy": "O 86%", "motion": "stretches Se–O"}, {"frequency_cm-1": 880, "symmetry": "Au", "relative_intensity": 50, "raman_active": false, "kinetic_energy": "O 84%, Se 16%", "motion": "stretches Se–O antisymmetrically"}, {"frequency_cm-1": 905, "symmetry": "Au", "relative_intensity": 97, "raman_active": false, "kinetic_energy": "O 79%, Se 21%", "motion": "stretches Se–O antisymmetrically"}, {"frequency_cm-1": 909, "symmetry": "Ag", "relative_intensity": null, "raman_active": true, "kinetic_energy": "O 78%, Se 21%", "motion": "stretches Se–O antisymmetrically"}, {"frequency_cm-1": 909, "symmetry": "Ag", "relative_intensity": null, "raman_active": true, "kinetic_energy": "O 85%, Se 15%", "motion": "stretches Se–O"}, {"frequency_cm-1": 927, "symmetry": "Au", "relative_intensity": 16, "raman_active": false, "kinetic_energy": "O 83%, Se 17%", "motion": "stretches Se–O antisymmetrically"}]}, "structure": {"cell": {"a": 6.611, "b": 7.158, "c": 7.382, "alpha": 80.85, "beta": 82.91, "gamma": 89.58}, "sites": [["Na", "2i", 0.0723, 0.1915, 0.2171], ["Pr", "2i", 0.3566, 0.694, 0.3009], ["Se", "2i", 0.1339, 0.3146, 0.7162], ["Se", "2i", 0.4274, 0.7856, 0.7883], ["O", "2i", 0.0058, 0.8534, 0.3381], ["O", "2i", 0.0327, 0.5161, 0.2613], ["O", "2i", 0.2575, 0.2443, 0.8932], ["O", "2i", 0.2725, 0.7972, 0.9784], ["O", "2i", 0.2859, 0.7865, 0.6201], ["O", "2i", 0.3213, 0.3871, 0.5481], ["O", "2i", 0.4096, 0.0356, 0.2593], ["O", "2i", 0.4358, 0.4052, 0.1812]], "relaxed_in": "r²SCAN", "starting_structure": "a calculated one from the Materials Project"}, "ground_state": {"method": "r²SCAN", "program": "our DFT code", "energy_above_hull_meV_per_atom": 0, "magnetic_order_without_4f_moments": "none"}, "notes_on_the_results": {"notes": ["The second strongest line, at 905 cm⁻¹, is 97% as strong as the strongest, so a small error could make them change places.", "The Born charges, as means over directions and each element's atoms, are 1.21 for Na, 4.16 for Pr, 3.44 for Se and −1.53 for O. A line's dipole needn't follow from the mean Born charges, since their principal values run from 2.53 to 4.29 for Se and from −2.99 to −0.81 for O."]}, "run_times": {"this_property": ["Our DFT code, r²SCAN DFPT Γ-point phonons, permittivity and Born charges with their ground state (24 atoms, 36 k-points, 4×4×4 k-mesh for the field's response in a reduced basis): 30 min on 16 vCPUs (AMD EPYC)."]}}